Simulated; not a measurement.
{"formula": "Ca6Sb2AsP", "space_group": "P2_1/c", "property": "point defect", "of": {"defect": "P vacancy"}, "method": {"name": "r²SCAN+rVV10 supercell at one k-point, searched from several starting structures in PBEsol, corrected for its size, and set against HSE06's band edges", "program": "VASP 6.6.1, with our DFT code for the band edges and the permittivity, and pydefect 0.10.1 for the correction", "known_error": "Seven anion vacancies' levels were 0.6 eV from measured ones on average; formation energies were 0.5 eV off for Schottky and Frenkel pairs, nearly all in halides, and a like calculation of neutral oxygen vacancies was 0.8 eV off."}, "notes": ["Charges from +3 to +1 were calculated, in a supercell of 60 atoms whose images lie 10.8 Å apart. There, at one mean-value k-point, away from Γ, VASP relaxed six defect structures with PBEsol, and then, with r²SCAN+rVV10, the best at each charge that the defect held. A relaxation stops, often at its first step in the second functional, once it is predicted to gain under 4 meV more in the first or 8 meV in the second, and that gain is counted. One that runs out of steps may have up to 50 meV left. The size correction (after Kumagai and Oba) uses a static permittivity of 16 to 28 by axis.", "The remaining notes are on the crystal's structure and ground state.", "The gap in r²SCAN+rVV10 is typically 20 to 30% too narrow, by our tests."], "caution": "Some of these results are doubtful; see the notes after them.", "structure": {"cell": {"a": 7.446, "b": 7.862, "c": 12.933, "beta": 125.13}, "sites": [["Ca", "4e", 0.1357, 0.1926, 0.4413], ["Ca", "4e", 0.251, 0.6976, 0.4402], ["Ca", "4e", 0.3712, 0.0525, 0.2526], ["Sb", "4e", 0.2296, 0.0696, 0.7498], ["As", "2a", 0, 0, 0], ["P", "2d", 0.5, 0, 0.5]], "relaxed_in": "r²SCAN+rVV10", "starting_structure": "a calculated one from the Alexandria database"}, "values": {"host_band_gap_eV": 1.69, "stable_charges": [3, 2, 1, 0], "further_charges_may_be_stable": true, "transition_levels": [{"charges": "+3/+2", "above_valence_band_eV": 0.0, "below_conduction_band_eV": 1.69}, {"charges": "+2/+1", "above_valence_band_eV": 0.77, "below_conduction_band_eV": 0.92}, {"charges": "+1/0", "above_valence_band_eV": null, "below_conduction_band_eV": null}], "formation_energy_with_fermi_level_at_valence_band_top_eV": {"+3": -0.03, "+2": -0.03, "+1": 0.75, "0": null}, "formation_energy_with_fermi_level_in_mid_gap_eV": 1.59, "growth_for_these_energies": {"favours_the_defect": "most", "chemical_potentials_from_elements_at_0_K_eV": {"P": -1.66}, "in_equilibrium_with": ["the phases into which the crystal would decompose, in its place", "solid Ca₃As₂ from our own calculations", "solid Ca₁₆Sb₁₁ from Alexandria", "solid Ca₅Sb₂As (structure by analogy)", "solid Ca₃SbP from Alexandria"]}, "unpaired_electrons": {"+3": 0, "+2": 1, "+1": 0}, "capture_of_a_carrier": {"charge_before": 2, "captures": "electron", "zero_phonon_line_eV": 0.92, "relaxation_energy_eV": 0.36, "mean_phonon_energy_meV": 21, "huang_rhys_factor": 16.8, "classical_barrier_to_nonradiative_capture_eV": 0.22, "emission_peak_if_radiative_eV": 0.56, "emission_width_at_300_K_eV": 0.33}}, "ground_state": {"method": "r²SCAN+rVV10", "program": "our DFT code", "energy_above_hull_meV_per_atom": 13, "magnetic_order": "none"}, "notes_on_the_results": {"notes": ["Aligned by the mean electrostatic potential, HSE06's valence-band top lies 0.17 eV below r²SCAN+rVV10's, and its conduction-band bottom 0.10 eV above r²SCAN+rVV10's, whose gap is 1.43 eV with the supercell's settings. These values leave out spin–orbit coupling, which narrows the ground state's gap by 0.07 eV. Unless it is said below, a deep level stays put while those edges move, so its depth changes by that edge's shift.", "The level (+1/0) isn't settled: at a charge of 0, its electron might trap itself in so polar a crystal, and no distortion that would trap it was calculated. It isn't known whether the defect can turn negative.", "At a charge of +3, its 6 nearest Ca (at first 2.79 to 2.84 Å away) move about 0.15 Å outwards. At a charge of +2, with one unpaired electron, its 6 nearest Ca (at first 2.79 to 2.84 Å away) move about 0.05 Å outwards. At a charge of +1, its 6 nearest Ca (at first 2.79 to 2.84 Å away) move by under 0.05 Å on average.", "These energies put the crystal 13 meV per atom above its competing phases of other formulas, which is within the functional's error, so it is taken as level with them, which narrows the chemical potentials' range or fixes them.", "At a charge of +2 the defect can capture an electron from the conduction-band bottom, which frees 0.92 eV. The atoms then move, by 4.5 amu^½ Å in mass-weighted distance, and give 0.36 eV to phonons, so the emission peaks at 0.56 eV. Of that relaxation, 0.12 eV is the correction for the cell's size, mostly for the ions' polarisation beyond it. The motion and its forces are only those within the cell. By the forces that set off that motion, the phonons' mean energy is 21 meV, and so the Huang–Rhys factor is 17. That makes the band 0.21 eV wide at half its height in the cold, and 0.33 eV at 300 K. The two states' parabolas cross 0.22 eV up, which is the classical barrier to capture without light. Any error in HSE06's gap passes into these energies. Stiff modes rule the phonons' mean energy, so the Huang–Rhys factor is a lower bound. In our tests in GaN, this method's emission peaks were 0.15 to 0.9 eV too low.", "That near the valence-band top, and at so high a charge, (+3/+2) may not lie in the gap at all, given the error of the correction for the cell's size.", "These further numbers aren't settled. With a calculated band mass of 0.83 free-electron masses, a hydrogen-like model would bind the electron at a charge of 0 by roughly 0.03 eV.", "These numbers aren't settled, and are only for information. With the Fermi level at the valence-band top, the formation energy came out at 2.41 eV or less at a charge of 0. A bound isn't a run's energy, but that of the next charge with a weakly bound carrier added.", "With the Fermi level less than 0.01 eV above the valence-band top its energy is below zero, so it would form until it had pushed the Fermi level back.", "The level (+3/+2) lies inside r²SCAN's own valence band, and would leave the gap if it moved with that edge to HSE06's."]}, "run_times": {"this_property": ["Our DFT code, r²SCAN single point (20 atoms, 18 k-points): 20 s on 4 vCPUs (AMD EPYC).", "Our DFT code, r²SCAN single point (20 atoms, 72 k-points): 15 s on 16 vCPUs (AMD EPYC).", "Our DFT code, r²SCAN single point with band energies (20 atoms, 18 k-points, bands at 53 k-points): 15 s on 16 vCPUs (AMD EPYC).", "Our DFT code, r²SCAN single point with band energies (20 atoms, 18 k-points, bands at 5 k-points): 20 s on 4 vCPUs (AMD EPYC).", "Our DFT code, HSE06 single point (20 atoms, 24 k-points): 3.8 min on 32 vCPUs (AMD EPYC).", "Our DFT code, r²SCAN single point with band energies (20 atoms, 36 k-points, bands at 4 k-points): 11 s on 16 vCPUs (AMD EPYC).", "Our DFT code, r²SCAN DFPT Γ-point phonons, permittivity and Born charges with their ground state (20 atoms, 36 k-points, further k-points of its own for the field's response): 3.1 min on 16 vCPUs (Intel Xeon).", "pydefect, finite-size charge corrections, 11 runs: 2 to 4 s each on 4 vCPUs (AMD EPYC), summing to 28 s.", "Its runs, timed or not, include those on the perfect crystal, and any on an element, but not those behind its hull of competing phases."]}}